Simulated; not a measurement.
{"property": "capture of carriers at a defect's level", "host": "monoclinic HfO₂", "formula": "HfO2", "space_group": "P2_1/c", "defect": "Lu on a site of Hf next to Mg on a site of Hf", "symbol": "Lu_Hf–Mg_Hf", "level": "(+1/0)", "method": "Every value is calculated by DFT, and not measured, in our plane-wave PAW DFT code. Each is under its method's name: the screened hybrid HSE06; DD-r²SCAN, which is r²SCAN with a share of 1/ε∞ = 0.22 of unscreened exact exchange; the middle-range hybrid HISS; or plain r²SCAN, whose gap is too narrow. The cell has 144 sites, on r²SCAN's lattice, with one mean-value k-point and smooth cutoffs centred on 510 eV (HSE06 and HISS) and 540 eV (DD-r²SCAN and r²SCAN). Each charge's start came from a search of many sites, shapes and spins in r²SCAN and HSE06, on an earlier build. HSE06 relaxed those starts. To find two states that a downhill path joins, one charge's structure is then given the other charge and relaxed. Each method relaxed both states at those spins, and followed each along the line through the minima, with closed shells kept unpolarised. Lower electronic states were searched for at both minima's structures, and not at the other points. The points take a looser SCF tolerance than the default, which moved a test's energy by under 0.2 meV. Where the carrier leaves its orbital on the defect, the difference of the two curves is extended as a straight line. Levels have Kumagai and Oba's correction (Phys. Rev. B 89, 195205), and count from that method's own band edges. The ions beyond the cell are added, as a second vibration that a point charge displaces, to the relaxation energies, Huang–Rhys factors, light, barriers and cross-sections. Cross-sections follow Alkauskas, Yan and Van de Walle (Phys. Rev. B 90, 075202), on each method's anharmonic curves. All take HSE06's electron–phonon coupling with the bands within 26 meV of the edge, uncorrected for the cell's charge, and a point charge's Sommerfeld factor at HSE06's harmonic mean mass. That analysis is by our own code. There is no spin–orbit coupling, dispersion term, vibrational entropy or narrowing of the gap by vibrations.", "lab_check": {"result": "This kind missed most of the marks that were set before it was compared with measurements. Only its levels passed. The figures are HSE06's, mostly for Si, Ge and GaN, and no gate oxide or silicon nitride was checked.", "levels": "Passed in HSE06 and DD-r²SCAN, and missed in the other two. 55 of 57 were found, and missed by 0.13 eV on average (10% of the gap), and by up to 0.67. DD-r²SCAN's missed by 0.13, HISS's by 0.18 and r²SCAN's by 0.28. Differences within a host missed by 0.14 eV, which is 90% of their mean size, though those over 0.2 eV had the right sign in 93% of pairs. The only three in oxides (Ga₂O₃ and ZnO) were all about 0.4 eV too shallow (34 to 71% of their depth). HSE06's gaps of GaN and AlN are 8% too narrow, and the other hybrids' 5 to 16% too wide. Oxides' gaps may be further off.", "relaxation_energies": "Missed. 20 were too large by 0.17 eV on average (53% of the measured mean), as an offset and not a factor, and the other hybrids' were larger still. In GaN about 0.07 eV of that comes from how the measured ones are defined. Changes within a host were good to 28%, and those over 0.1 eV had the right sign in 96% of pairs. Ten phonon energies were 37% too low, largely as they leave out the ions beyond the cell.", "light": "Missed. All 16 energies were too low, by 0.45 eV on average (17%; DD-r²SCAN's missed by 12% and HISS's by 11%) and by up to 1.3 in ZnO, though changes over 0.2 eV within a host all had the right sign. Ten widths in GaN were within 11% on average, but their order was unreliable.", "cross_sections": "Missed badly. 30 of 44 got a value. The 16 that release under three times their relaxation energy were off by a median factor of 10, and by up to 10⁵. The other 14 were off by a median factor of about 6,000, and by up to 10¹⁰ or more, nearly all too low, as were all 7 at attractive centres.", "barriers": "Missed. The cross-sections' own had a value for only 11, which missed by 0.02 eV on average, or as much as their size. Of the 16 classical barriers on the curves, 8 were under 0.1 eV, and the rest were 0.12 to 2.3 eV. So a high barrier or a small cross-section here doesn't show that the real capture is slow."}, "known_error": "A random sample, of 69 levels of 25 defects, was repeated in HSE06 in a cell about twice as large, at one k-point. In gaps over 2 eV the levels moved by 0.3% of the gap on average, the relaxation energies by 1.5% of their mean and the barriers by 5% of theirs. In narrower gaps those were 1.3%, 7% and 27%, the last mostly in a few cases. Cross-sections typically moved under twofold, but at worst by over 10⁵ (in Ge). By the later, fuller set of those repeats, about one in nine distances between the minima, and one in seven Huang–Rhys factors, moved by 10% or more. Searching 26 crossings in all coordinates changed their barriers by about 20% of their mean, and lowered 5 by over 0.1 eV. In a small cell, VASP's HSE06 repeated 172 sums of the two relaxation energies to 0.3% of their mean in the wider gaps, and to 0.5% in the narrower. In one more it ended in another electronic state, and was 55% higher. A barrier that rests on an extended curve is rough. Searching 61 defects again, with three times the random moves, found a lower state at 7 of their 183 stable charges (4%).", "definitions": "Q is the mass-weighted distance along the straight line from the higher charge's minimum (x = 0) to the lower's (x = 1). A charge's relaxation energy is its energy at the other's structure above its own minimum. Its phonon energy is from the cell's curvature along Q about that minimum, and its Huang–Rhys factor counts the phonons in its relaxation. A barrier on the curves is the least classical energy at which the two states meet, with the carrier at its band's edge. Tunnelling or a crossing off the line can make a real activation energy far lower, and a repulsive centre's field adds to it. Marcus's is (released − λ)²/4λ, for the mean relaxation energy λ, where the two are within twofold. A capture is inverted if it releases more than the final charge's relaxation energy. Light's energies are vertical ones, between the level and that band's edge. They're given where they lie in the gap and both charges keep the carrier on the defect, and don't show that it glows. A width is at half height, for a Gaussian. It takes one vibration along the line for all those in the cell, and so is narrower than they would give wherever soft and stiff ones both take part. A cross-section is for direct capture by many phonons alone, into one final structure, and is the coefficient over √(3kT/m), with the density-of-states mass. It leaves out capture through excited or hydrogen-like states, other vibrations, Auger capture and light, so a real one can be far larger. The carrier is taken to be in its band, though many oxides trap holes by themselves. A host's atom between the sites, with an empty site beside it, has sometimes just swung aside by about 1 Å, with its bonds whole. A small v is a vacancy.", "notes_with_values_in_HSE06_unless_they_name_another_method": ["In this host HSE06 traps a hole with no defect, about 0.11 eV from its band's edge. So a defect binds one only by as much as its level is deeper than that.", "Some of these results are doubtful; see the notes after them."], "band_gap_eV": {"HSE06": 5.72, "DD-r²SCAN": 6.58, "HISS": 6.58, "r²SCAN": 4.59}, "level_above_valence_band_eV": {"HSE06": 0.29, "DD-r²SCAN": 0.77, "HISS": 0.79}, "distance_between_the_minima_u½Å": {"HSE06": 3.27, "DD-r²SCAN": 3.49, "HISS": 3.65}, "longest_move_of_an_atom_Å": {"HSE06": 0.14, "DD-r²SCAN": 0.15, "HISS": 0.16}, "part_of_each_relaxation_energy_from_ions_beyond_the_cell_eV": 0.28, "states": [{"charge": 1, "net_spin_μB": 2, "structure_in_HSE06": "One O lies between the sites, with 1 O at 1.31 Å, 1 Mg at 2.27 Å, 1 Lu at 2.39 Å and 1 Hf at 2.83 Å. One Mg lies 0.35 Å from a 7-fold site of Hf, with 7 O at 2.00 to 2.49 Å. One Lu lies on a 7-fold site of Hf, with 7 O at 2.16 to 2.39 Å. A 3-fold site of O is empty, 1.12 Å from the O, 2.34 Å from the Mg and 2.17 Å from the Lu.", "relaxation_is_a_rough_one_from_an_extended_curve_in": "HSE06, DD-r²SCAN and HISS", "relaxation_energy_eV": {"HSE06": 0.96, "DD-r²SCAN": 1.19, "HISS": 1.31}, "phonon_energy_meV": {"HSE06": 24, "DD-r²SCAN": 25, "HISS": 26}, "Huang_Rhys_factor": {"HSE06": 31.0, "DD-r²SCAN": 39.0, "HISS": 43.0}}, {"charge": 0, "net_spin_μB": 1, "structure_in_HSE06": "One O lies between the sites, with 1 O at 1.31 Å, 1 Mg at 2.24 Å, 1 Lu at 2.39 Å and 1 Hf at 2.84 Å. One Mg lies 0.34 Å from a 7-fold site of Hf, with 7 O at 1.97 to 2.47 Å. One Lu lies on a 7-fold site of Hf, with 7 O at 2.15 to 2.39 Å. A 3-fold site of O is empty, 1.11 Å from the O, 2.33 Å from the Mg and 2.16 Å from the Lu.", "relaxation_energy_eV": {"HSE06": 1.24, "DD-r²SCAN": 1.36, "HISS": 1.47}, "phonon_energy_meV": {"HSE06": 28, "DD-r²SCAN": 28, "HISS": 28}, "Huang_Rhys_factor": {"HSE06": 37.0, "DD-r²SCAN": 42.0, "HISS": 45.0}}], "electron_capture": {"reaction": "Lu_Hf–Mg_Hf(+1) + e⁻ → Lu_Hf–Mg_Hf(0)", "centre": "attractive", "energy_released_eV": {"HSE06": 5.43, "DD-r²SCAN": 5.81, "HISS": 5.78}, "barrier_rests_on_an_extended_curve_in": "HSE06, DD-r²SCAN and HISS", "barrier_on_the_curves_eV": {"HSE06": "over 2.5", "DD-r²SCAN": "over 2.5", "HISS": "over 2.5"}, "Marcus's_barrier_eV": {"HSE06": "over 2.5", "DD-r²SCAN": "over 2.5", "HISS": "over 2.5"}, "emitted_light_eV": {"HSE06": 4.19, "DD-r²SCAN": 4.45, "HISS": 4.31}, "its_width_at_0_K_eV": {"HSE06": 0.54, "DD-r²SCAN": 0.54, "HISS": 0.55}, "doubts_on_the_cross_section": "In HSE06 the capture releases over three times its relaxation energy, where one vibration gives far too little, and other routes usually take over. An attractive centre often captures much faster through its hydrogen-like states.", "direct_multiphonon_cross_section_at_300_K_cm²": {"HSE06": "under 1e-24", "DD-r²SCAN": "under 1e-24", "HISS": "under 1e-24"}, "in_HSE06": {"coupling_eV_per_u½Å": 0.01, "coupling_taken_at": "Lu_Hf–Mg_Hf(+1)", "Sommerfeld_factor_at_300_K": 10.0}}, "hole_capture": {"reaction": "Lu_Hf–Mg_Hf(0) + h⁺ → Lu_Hf–Mg_Hf(+1)", "centre": "neutral", "energy_released_eV": {"HSE06": 0.29, "DD-r²SCAN": 0.77, "HISS": 0.79}, "barrier_rests_on_an_extended_curve_in": "HSE06, DD-r²SCAN and HISS", "barrier_on_the_curves_eV": {"DD-r²SCAN": 0.04, "HISS": 0.06}, "Marcus's_barrier_eV": {"HSE06": 0.15, "DD-r²SCAN": 0.05, "HISS": 0.06}, "absorbed_light_that_frees_the_carrier_eV": {"HSE06": 1.53, "DD-r²SCAN": 2.13, "HISS": 2.27}, "doubts_on_the_cross_section": "A value over 1.4e-14 cm² passes what s-wave scattering allows at 300 K, so it only shows that the capture is very fast.", "direct_multiphonon_cross_section_at_300_K_cm²": {"HSE06": 1.3e-15, "DD-r²SCAN": 3.8e-14, "HISS": 2.1e-14}, "its_range_among_the_hybrids_in_decades": 1.5, "in_HSE06": {"coupling_eV_per_u½Å": 0.065, "coupling_taken_at": "Lu_Hf–Mg_Hf(+1)", "Sommerfeld_factor_at_300_K": 1.0, "coefficient_at_300_K_cm³_per_s": 8.5e-09, "cross_section_cm²": {"150 K": 2.1e-16, "450 K": 3.1e-15}, "its_activation_energy_near_300_K_eV": 0.06}}, "agreement_between_methods": {"the_level_lies": {"in the gap's lower half": "HSE06, DD-r²SCAN and HISS"}, "the_lower_barrier_on_the_curves_is": {"the hole's": "HSE06, DD-r²SCAN and HISS"}, "the_electron's_capture_is": {"inverted": "HSE06, DD-r²SCAN and HISS"}, "the_hole's_capture_is": {"not inverted": "HSE06, DD-r²SCAN and HISS"}, "range_of_λ_among_the_hybrids_as_percent_of_its_mean": 23}, "atoms_in_HSE06": {"orbital_that_takes_the_carrier": "By Löwdin's projections at x = 0.5 and one k-point, which can make like atoms differ, it has 52% on O14 (mostly p), 7% on O16 (mostly p), 7% on O13 (mostly p), 6% on O17 (mostly p) and 5% on O18 (mostly p), and 16% on the half of the atoms that is furthest from the defect.", "bonds_and_near_distances_that_change_most_Å_from_+1_to_0": ["Hf2–O14 2.198 → 2.048", "Hf2–O15 2.147 → 2.274", "Hf1–O14 2.268 → 2.149", "O14–Hf3 2.140 → 2.039", "O19–Hf3 2.158 → 2.241", "Hf3–O20 2.085 → 2.164"], "columns": "atom | place at x = 0, in Å from the defect's middle | move to x = 1, in Å | moments at x = 0 and 1, in μB | Bader charges likewise", "nearest_atoms": ["Mg1 | -1.41 -1.66 0.12 | 0.01 0.01 0.01 | 0.01 0.01 | 1.77 1.77", "Lu1 | 1.76 1.26 -0.20 | -0.01 -0.01 -0.01 | 0.01 0.01 | 2.23 2.22", "O1 | -0.25 0.24 0.59 | 0.00 -0.01 0.00 | 0.44 0.43 | -0.42 -0.43", "O2 | -0.21 -0.26 1.80 | -0.01 -0.01 0.00 | 0.40 0.41 | -0.48 -0.48", "O3 | -2.06 -2.90 -1.31 | 0.08 0.00 0.03 | 0.01 0.00 | -1.44 -1.45", "O4 | 0.46 -2.39 0.52 | 0.01 0.00 0.00 | 0.01 0.01 | -1.41 -1.41", "O5 | -2.39 -2.96 1.39 | 0.01 0.02 0.01 | 0.00 0.00 | -1.44 -1.45", "O6 | 0.42 2.80 0.53 | 0.01 -0.01 -0.02 | 0.04 0.04 | -1.34 -1.34", "O7 | 3.27 2.41 -1.27 | -0.01 -0.01 0.00 | 0.00 0.00 | -1.41 -1.41", "O8 | 2.39 -0.30 1.22 | 0.00 0.00 0.00 | 0.00 0.00 | -1.40 -1.40", "O9 | 0.83 1.86 -2.10 | -0.01 -0.02 -0.01 | 0.00 0.00 | -1.37 -1.38", "O10 | -2.17 -0.27 -1.42 | -0.04 -0.02 0.00 | 0.01 0.01 | -1.44 -1.44", "O11 | 2.81 2.33 1.45 | 0.01 -0.01 -0.01 | 0.00 0.00 | -1.41 -1.41", "O12 | 2.77 -0.34 -1.47 | 0.00 -0.01 0.00 | 0.00 0.00 | -1.41 -1.41", "Hf1 | -3.48 -4.00 -0.19 | -0.01 0.05 -0.06 | 0.00 0.00 | 2.77 2.77", "Hf2 | -2.94 -1.69 -2.86 | -0.09 -0.10 0.04 | 0.00 0.00 | 2.78 2.77", "O13 | -4.66 -2.45 0.43 | -0.01 0.01 0.07 | 0.05 0.00 | -1.34 -1.36", "O14 | -4.35 -3.20 -2.13 | 0.08 -0.05 0.01 | 0.74 0.00 | -0.87 -1.36", "O15 | -1.97 -0.22 -4.08 | 0.00 0.00 0.00 | 0.00 0.00 | -1.41 -1.41", "O16 | -4.74 -5.75 -3.14 | -0.04 -0.10 0.01 | 0.06 0.00 | -1.33 -1.36", "O17 | -4.72 -0.72 -3.10 | -0.01 0.04 -0.04 | 0.04 0.00 | -1.34 -1.36", "O18 | -3.78 -2.47 -4.67 | 0.00 0.03 -0.05 | 0.03 0.00 | -1.34 -1.36", "O19 | -7.11 -5.41 -4.04 | 0.02 0.02 0.00 | 0.00 0.00 | -1.41 -1.41", "Hf3 | -6.09 -4.42 -2.42 | 0.13 0.06 0.01 | 0.00 0.00 | 2.76 2.77", "O20 | -7.55 -5.53 -1.43 | 0.04 0.03 0.00 | 0.00 0.00 | -1.40 -1.41"]}, "curves_in_HSE06": {"columns": "x | Q in u½Å | the cell's energy in eV above its own minimum, of Lu_Hf–Mg_Hf(+1) | of Lu_Hf–Mg_Hf(0). Brackets mark a point that the curve leaves out, as one charge's electrons are changing their state there or before it, and a dash one that wasn't obtained.", "points": ["-1.75 | -5.73 | 2.604 | –", "-1.30 | -4.24 | 1.404 | –", "-0.86 | -2.82 | 0.608 | (2.554)", "-0.45 | -1.48 | 0.162 | (1.949)", "0.00 | 0.00 | 0.000 | 0.960", "0.25 | 0.82 | 0.044 | 0.548", "0.50 | 1.64 | 0.160 | 0.247", "0.75 | 2.45 | (0.286) | 0.063", "1.00 | 3.27 | (0.324) | 0.000", "1.37 | 4.50 | (0.459) | 0.147", "1.75 | 5.73 | (0.894) | 0.611", "2.13 | 6.96 | (1.663) | 1.412", "2.51 | 8.21 | (2.830) | 2.615"]}, "host_crystal": {"primitive_cell_Å": ["5.1136 0.0000 -0.0068", "0.0000 5.1816 0.0000", "-0.8647 0.0000 5.2237"], "supercell_matrix": [[-1, 2, -1], [1, 2, 1], [2, -1, -1]], "nearest_image_Å": 12.4, "means_over_directions_in_r²SCAN": {"optical_permittivity": 4.55, "static_permittivity": 17.6, "mean_longitudinal_optical_phonon_meV": 83}, "masses_of_one_band_and_valley_in_HSE06": {"electron": {"density_of_states": 1.6, "harmonic_mean": 1.3}, "hole": {"density_of_states": 3.1, "harmonic_mean": 2.7}}}, "notes_on_the_results": {"notes_with_values_in_HSE06_unless_they_name_another_method": ["This Lu_Hf–Mg_Hf(+1) lies 0.08 eV above the lowest that was found at that charge, and so is metastable. The level between the two charges' lowest states is at 0.37 eV from the valence band's edge.", "The search for starts, in HSE06 or r²SCAN, met a state well under its own lowest Lu_Hf–Mg_Hf(+1), at this charge or another, in which the host had rearranged further or another defect had formed. That state wasn't taken as a start.", "The search for starts, in HSE06 or r²SCAN, met a state a little under its own lowest Lu_Hf–Mg_Hf(0), at this charge or another, in which the host had rearranged further or another defect had formed. That state wasn't taken as a start.", "In r²SCAN a carrier spread over the cell on relaxing, so there are no values.", "With no defect, this host traps two holes in HSE06 as an O–O bond, and this level is little deeper than that, if at all. "]}, "run_times": ["HSE06 relaxation and search for lower electronic states in our DFT code, 4 runs (144 atoms): 36 to 110 s each on one H100.", "HSE06 in our DFT code: both charges' relaxations, the points of both curves, and the searches for lower electronic states (144 atoms): 316 s on one H100.", "HSE06 relaxation of the perfect supercell, and band edges in the primitive cell, in our DFT code (144 atoms): 19 s on one H200.", "HSE06 electron–phonon couplings with the band edges in our DFT code (144 atoms): 132 s on one H100.", "DD-r²SCAN in our DFT code: both charges' relaxations, the points of both curves, and the searches for lower electronic states (144 atoms): 421 s on one H100.", "DD-r²SCAN relaxation of the perfect supercell, and band edges in the primitive cell, in our DFT code (144 atoms): 17 s on one H200.", "HISS in our DFT code: both charges' relaxations, the points of both curves, and the searches for lower electronic states (144 atoms): 404 s on one H100.", "HISS relaxation of the perfect supercell, and band edges in the primitive cell, in our DFT code (144 atoms): 49 s on one H200.", "r²SCAN in our DFT code: both charges' relaxations, the points of both curves, and the searches for lower electronic states (144 atoms): 1,832 s on 32 vCPUs (Intel Xeon 6975P-C).", "r²SCAN relaxation of the perfect supercell, and band edges in the primitive cell, in our DFT code (144 atoms): 20 s on 32 vCPUs (AMD EPYC)."]}